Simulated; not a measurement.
{"formula": "Ag2SiTeS4", "space_group": "P1", "property": "electric field gradients and quadrupole couplings", "method": {"name": "r²SCAN+rVV10", "program": "dft", "known_error": "In our tests on 74 crystals, 83 quadrupole couplings of various elements lay typically 10% from the measured ones, and within 25% four times in five, though small ones can be far off."}, "notes": ["The gradients are for atoms at rest. Vzz is the tensor's principal value of largest size. A coupling is the size of eQVzz/h, for the isotope's tabulated quadrupole moment Q (Stone, IAEA, INDC(NDS)-0833, 2021). A site's number counts its element's sites in the structure's order.", "Spin–orbit coupling is left out, which can move the gradients at and beside Te. In our tests it moved some heavy elements' by next to nothing, and Bi's in Bi₂Se₃ by over half.", "The remaining notes are on the crystal's structure and ground state.", "r²SCAN+rVV10 puts Cu's and Ag's filled d levels too high, so such a compound's gap is typically 0.6 to 1.1 eV too narrow, and can close."], "caution": "Some of these results are doubtful; see the notes after them.", "values": {"sites": {"Ag1": {"Vzz_1e21_V_per_m2": -12.8, "asymmetry": 0.58}, "Ag2": {"Vzz_1e21_V_per_m2": 3.26, "asymmetry": 0.92}, "Si": {"Vzz_1e21_V_per_m2": 1.32, "asymmetry": 0.93}, "Te": {"Vzz_1e21_V_per_m2": -108, "asymmetry": 0.1}, "S1": {"Vzz_1e21_V_per_m2": -13.5, "asymmetry": 0.69, "Vzz_axis": "at 85° to its shortest bond (to Si)", "isotope": "33S", "quadrupole_coupling_size_MHz": 22.7, "highest_NQR_line_MHz": 12.2}, "S2": {"Vzz_1e21_V_per_m2": -8.81, "asymmetry": 0.72, "Vzz_axis": "at 88° to its shortest bond (to Si)", "isotope": "33S", "quadrupole_coupling_size_MHz": 14.8, "highest_NQR_line_MHz": 8.01}, "S3": {"Vzz_1e21_V_per_m2": 11.3, "asymmetry": 0.98, "isotope": "33S", "quadrupole_coupling_size_MHz": 18.9, "highest_NQR_line_MHz": 10.9}, "S4": {"Vzz_1e21_V_per_m2": -7.44, "asymmetry": 0.57, "Vzz_axis": "at 83° to its shortest bond (to Si)", "isotope": "33S", "quadrupole_coupling_size_MHz": 12.5, "highest_NQR_line_MHz": 6.57}}}, "structure": {"cell": {"a": 5.889, "b": 6.099, "c": 6.339, "alpha": 107.43, "beta": 114.64, "gamma": 106.56}, "sites": [["Ag", "1a", 0, 0, 0], ["Ag", "1a", -0.0415, 0.314, 0.5721], ["Si", "1a", 0.3673, 0.8743, 0.6655], ["Te", "1a", 0.6121, 0.4493, 0.2135], ["S", "1a", 0.0026, -0.1126, 0.3839], ["S", "1a", 0.3082, 0.8227, 0.9568], ["S", "1a", 0.4356, 0.5498, 0.5313], ["S", "1a", 0.7343, 0.2305, 0.8412]], "relaxed_in": "r²SCAN+rVV10", "starting_structure": "a calculated one from the Alexandria database"}, "ground_state": {"method": "r²SCAN+rVV10", "program": "dft", "energy_above_hull_meV_per_atom": 59, "magnetic_order": "none"}, "notes_on_the_results": {"notes": ["By Löwdin's projections, S1's p orbital along the axis of Vzz holds 1.79 electrons, and the two across it 1.39 each on average; S2's p orbital along the axis of Vzz holds 1.76 electrons, and the two across it 1.49 each on average; S3's p orbital along the axis of Vzz holds 1.31 electrons, and the two across it 1.67 each on average. These counts move charge from anions to cations, so they compare only between sites with like neighbours, and to about 0.03 electron. In our tests such counts followed large changes of a gradient, but not always those of about 10%.", "Where the asymmetry is near 1, Vzz's sign and axis say little.", "The remaining notes are on the crystal's structure and ground state.", "The crystal's relaxation moved far from the starting structure."]}, "run_times": {"this_property": ["r²SCAN+rVV10 single point with electric field gradients (8 atoms, 252 k-points): 16 s on 16 vCPUs (AMD EPYC).", "r²SCAN+rVV10 single point (8 atoms, 252 k-points): 22 s on 16 vCPUs (AMD EPYC).", "Together these used 10 vCPU-minutes."]}}